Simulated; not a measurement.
{"formula": "Ca5GeSe6", "space_group": "C2/m", "property": "effective masses", "method": {"name": "r²SCAN+rVV10 without spin–orbit coupling or phonons, as the bare bands' conductivity masses, averaged over each edge's carriers at 300 K", "program": "The DFT code and BoltzTraP2 26.3.1", "known_error": "In our tests against HSE06 with spin–orbit coupling, r²SCAN's mean masses were 8% off for the electrons of 12 semiconductors and 13% off for the holes of nine, which were mostly too light."}, "notes": ["A carrier's mass is the harmonic mean over directions.", "The distance to the next band is the least at one k-point, among the states within 0.1 eV of the edge.", "Coordinates of k are in the reciprocal axes of the conventional cell.", "The remaining notes are on the crystal's structure and ground state.", "The gap in r²SCAN+rVV10 is typically 20 to 30% too narrow, by our tests."], "structure": {"cell": {"a": 7.191, "b": 12.453, "c": 7.19, "beta": 109.47}, "sites": [["Ca", "2a", 0, 0, 0], ["Ca", "4g", 0, 0.3338, 0], ["Ca", "4h", 0, 0.1667, 0.5], ["Ge", "2d", 0, 0.5, 0.5], ["Se", "4i", 0.2543, 0, 0.7459], ["Se", "8j", 0.2461, 0.3361, 0.7469]], "relaxed_in": "r²SCAN+rVV10", "starting_structure": "a calculated one from the Alexandria database"}, "values": {"electron_mass_mₑ": 0.42, "electron_density_of_states_mass_mₑ": 1.1, "effective_density_of_conduction_states_at_300_K_per_cm3": 2.7e+19, "conduction_bottom_at": "zone-boundary point k = (0.5, 0.5, −0.5)", "distance_to_the_next_conduction_band_eV": 0.42, "hole_mass_mₑ": 2.2, "hole_masses_by_direction_mₑ": {"at 11° from [101]": 1.4, "along b": 2.4, "at 11° from [10−1]": 4.3}, "hole_density_of_states_mass_mₑ": 3.3, "effective_density_of_valence_states_at_300_K_per_cm3": 1.5e+20, "valence_top_at": "near k = (0.25, 0, 0.25)", "distance_to_the_next_valence_band_eV": 0.28}, "ground_state": {"method": "r²SCAN+rVV10", "program": "dft", "energy_above_hull_meV_per_atom": 40, "magnetic_order": "none"}, "run_times": {"this_property": ["r²SCAN+rVV10 single point with band energies, 6 runs (12 atoms, 32 k-points): from 10 s (bands at 60 k-points) to 27 s (bands at 286 k-points) on 16 vCPUs (AMD EPYC), summing to 2.0 min.", "r²SCAN+rVV10 single point with band energies (12 atoms, 32 k-points, bands at 1 k-point): 13 s on 4 vCPUs (AMD EPYC).", "BoltzTraP2, band interpolation and Boltzmann transport (12 atoms, 5 bands, 672 irreducible k-points): 34 s on 4 vCPUs (AMD EPYC).", "Together these used 35 vCPU-minutes."]}}